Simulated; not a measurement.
{"formula": "Cu2NpSb2O4Se2", "space_group": "C2/m", "property": "band gap", "method": {"name": "HSE06, without phonons or spin–orbit coupling", "program": "dft", "known_error": "We have no test on such magnets, and in our tests on four magnetic dioxides of actinides HSE06 missed the measured gap by 0.3 eV on average."}, "notes": ["The least direct gap is taken within one spin.", "HSE06's band edges were sought on its k-mesh, at points where the ground state's bands lie at or near their edges, and where its own levels pointed to a narrower gap. So a place that symmetry doesn't fix is usually taken from those bands, and is only rough.", "Spin–orbit coupling, which is left out, splits a partly filled f shell, and may change this gap markedly.", "Coordinates of k are in the reciprocal axes of the conventional cell.", "The remaining notes are on the crystal's structure and ground state.", "A partly filled 5f shell has several states in r²SCAN, and a calculation can end in one that is up to 0.1 eV per atom above the lowest, with another gap and another ranking of the magnetic orders.", "The ground state's moments on neptunium are the spins alone, without the orbital moments that spin–orbit coupling brings. The real moments on neptunium, and their order, may be quite different, or they may vanish.", "r²SCAN puts the filled 5f levels of neptunium too high and the empty ones too low, so the real gap may be much wider than r²SCAN's.", "r²SCAN can choose the wrong magnetic order, or give one to a crystal that really has none."], "caution": "The crystal's structure or ground state is in some doubt; see the notes after the results.", "values": {"band_gap_eV": 1.31, "gap_type": "indirect", "valence_top_at": "near k = (0.02, 0.32, −0.46)", "conduction_bottom_at": "near k = (0.91, 0, −0.8)", "least_direct_gap_eV": 1.55, "least_direct_gap_at": "Γ", "band_gap_with_spin_orbit_eV": null}, "structure": {"cell": {"a": 5.546, "b": 5.582, "c": 11.812, "beta": 99.49}, "sites": [["Cu", "4g", 0, 0.2727, 0], ["Np", "2c", 0, 0, 0.5], ["Sb", "4i", 0.4733, 0, 0.2801], ["O", "8j", 0.176, 0.2653, 0.3876], ["Se", "4i", 0.1842, 0, 0.8688]], "relaxed_in": "r²SCAN", "starting_structure": "a calculated one from the Alexandria database"}, "ground_state": {"method": "r²SCAN", "program": "dft", "energy_above_hull_meV_per_atom": 54, "band_gap_eV": 0.14, "band_gap_with_spin_orbit_eV": 0.14, "magnetic_order": "ferromagnetic", "kind_of_order_is_decided_in_this_method": false}, "notes_on_the_results": {"notes": ["Both edges belong to the majority spin.", "HSE06 with spin–orbit coupling isn't set up here for magnets. The change that the coupling makes in r²SCAN would leave a gap of 1.31 eV, but what it does to this partly filled shell there needn't hold in HSE06.", "The remaining notes are on the crystal's structure and ground state.", "The magnetic order is undecided, since the lowest states are too close to rank with confidence."]}, "run_times": {"this_property": ["HSE06 single point with band energies, 2 runs (11 atoms, 48 k-points, bands at 8 k-points, spin-polarised): 13 to 14 min each on 16 vCPUs (Intel Xeon).", "PBEsol+U single point, 2 runs (11 atoms, 16 k-points, spin-polarised): 10 to 81 s each on 4 vCPUs (Intel Xeon).", "PBEsol+U search for the lowest filling of the orbitals (11 atoms, 16 k-points, spin-polarised, light settings): 3.3 min on 4 vCPUs (Intel Xeon).", "Together these used 7.4 vCPU-hours."]}}